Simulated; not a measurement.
{"formula": "Nb0.5Sb1.5O5", "space_group": "C2/c", "property": "random alloy", "of": {"alloy": "(Nb1-xSbx)2O5", "x": 0.75}, "method": {"name": "r²SCAN on a special quasirandom cell of 112 atoms, at 0 K and without the entropy of mixing; the gap is HSE06's without spin–orbit coupling, self-consistent on one k-point, plus what a dense mesh adds in the end members, and with degenerate band edges averaged", "program": "The DFT code, and icet 4.0 for the arrangement", "known_error": "In our tests on 25 oxides of early transition metals to which it gave 2 to 4 eV, HSE06 missed the measured gap, mostly an edge of absorption, by 0.4 eV on average, and was usually too wide."}, "notes": ["The distances are means over each shared site's 6 nearest atoms.", "The formation energy is relative to rhombohedral Sb, bcc Nb and O₂ molecules."], "caution": "Some of these results are doubtful; see the notes after them.", "values": {"band_gap_eV": 2.99, "band_gap_with_spin_orbit_eV": 2.99, "gap_type": null, "bowing_at_this_x_eV": null, "end_members_gaps_in_this_structure_eV": {"Nb2O5": 4.07, "Sb2O5": 2.33}, "mixing_energy_meV_per_atom": -10.2, "interaction_parameter_eV_per_shared_site": -0.191, "formation_energy_eV_per_atom": -1.794, "density_g_per_cm3": 6.29, "volume_Å3_per_atom": 11.66, "volume_above_vegards_law_percent": -0.1, "mean_nearest_neighbour_distances_Å": {"Nb–O": 2.01, "Sb–O": 2.0}}, "structure": {"cell": {"a": 12.793, "b": 4.81, "c": 5.46, "beta": 103.79}, "sites": [[{"Nb": 0.25, "Sb": 0.75}, "8f", 0.1383, 0.255, 0.2775], ["O", "4e", 0, 0.0876, 0.25], ["O", "8f", 0.1049, 0.4244, 0.9568], ["O", "8f", 0.2031, 0.0773, 0.6237]], "relaxed_in": "r²SCAN", "starting_structure": "one between the relaxed Nb2O5 and Sb2O5, both begun in the structure of Nb2O5, which is a measured one from the Crystallography Open Database"}, "ground_state": {"method": "r²SCAN", "program": "dft", "energy_above_hull_meV_per_atom": 4}, "notes_on_the_results": {"notes": ["The gap lies 0.2 eV above the line between the end members', and may be too wide by about as much, since so small a cell lacks the larger clusters that would narrow it.", "The valence top has only 49% of its weight at Γ, unlike an end member's, so the gap counts as neither direct nor indirect. It may be narrower in a larger cell.", "The bowing has no value, since a band edge is unlike the end members'. Taken as they stand, the gaps would give −0.24 eV.", "That figure is of the gap at Γ, which is 4.69 eV in Nb2O5 and 2.37 in Sb2O5.", "Among measured and predicted phases the hull is of Sb2O5 (C2/c) and NbSbO5 (P-1), and lies 14 meV per atom below the end members in this structure, from which the mixing energy is taken.", "The structure is the supercell's average, in Nb2O5's symmetry, and the atoms lie up to 0.16 Å from its sites. A learned potential took the relaxation's first steps, and DFT finished it."]}, "run_times": {"this_property": ["r²SCAN single point, 2 runs (14 atoms): 7 s (60 k-points, spin-polarised) and 11 s (240 k-points) on 4 vCPUs (AMD EPYC).", "r²SCAN relaxation (14 atoms, 60 k-points, 6 steps): 4 s on 16 vCPUs (AMD EPYC).", "r²SCAN single point with band energies (14 atoms, 60 k-points, bands at 135 k-points): 5 s on 16 vCPUs (AMD EPYC).", "r²SCAN single point with band energies, 2 runs (14 atoms, 60 k-points): 5 s (bands at 27 k-points) and 6 s (bands at 42 k-points) on 4 vCPUs (AMD EPYC).", "The learned potential PET-MAD, first guess at the structure, which DFT may not use (14 atoms): 15 s on 4 vCPUs (Intel Xeon).", "r²SCAN single point, 5 runs (14 atoms): from 9 s (64 k-points) to 17 s (240 k-points) on 4 vCPUs (AMD EPYC), summing to 62 s.", "r²SCAN relaxation, 2 runs: 8 s (14 atoms, 60 k-points, 7 steps) and 70 s (112 atoms, 2×2×2 k-mesh, 6 steps) on 16 vCPUs (AMD EPYC).", "r²SCAN relaxation, 2 runs (14 atoms, 48 k-points): 9 s (2 steps) and 20 s (7 steps) on 4 vCPUs (AMD EPYC).", "r²SCAN single point with band energies, 2 runs: 9 s (14 atoms, 60 k-points, bands at 135 k-points) and 46 s (112 atoms, 1 k-point, bands at 9 k-points) on 16 vCPUs (AMD EPYC).", "r²SCAN single point with band energies, 3 runs (14 atoms): from 6 s (8 k-points, bands at 7 k-points) to 7 s (60 k-points, bands at 15 k-points) on 4 vCPUs (AMD EPYC), summing to 19 s.", "The learned potential PET-MAD, relaxations of the shaken end members, with the choice of their supercell (112 atoms): 57 s on 4 vCPUs (AMD EPYC).", "HSE06 single point with band energies, 4 runs (14 atoms, bands at 7 k-points): from 14 s (36 k-points) to 21 s (8 k-points) on 16 vCPUs (AMD EPYC), summing to 75 s.", "icet and the learned potential PET-MAD, search for a special quasirandom structure, and its relaxation to start DFT from (112 atoms): 68 s on 4 vCPUs (AMD EPYC).", "r²SCAN+SOC single point with band energies, 2 runs (14 atoms, 8 k-points, bands at 7 k-points): 14 to 15 s each on 4 vCPUs (AMD EPYC).", "HSE06 single point with unfolded bands (112 atoms, 1 k-point, bands at 7 k-points): 50 min on 16 vCPUs (AMD EPYC).", "Together these used 15 vCPU-hours.", "Its runs, timed or not, include those on its pure end members."]}}